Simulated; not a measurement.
{"formula": "Hf8Al", "space_group": "I4/mmm", "property": "electric field gradients and quadrupole couplings", "method": {"name": "r²SCAN", "program": "dft", "known_error": "In our tests on 74 crystals, 83 quadrupole couplings of various elements lay typically 10% from the measured ones, and within 25% four times in five, though small ones can be far off."}, "notes": ["The gradients are for atoms at rest. Vzz is the tensor's principal value of largest size. A coupling is the size of eQVzz/h, for the isotope's tabulated quadrupole moment Q (Stone, IAEA, INDC(NDS)-0833, 2021). A site's number counts its element's sites in the structure's order.", "Spin–orbit coupling is left out, which can move the gradients at and beside Hf. In our tests it moved some heavy elements' by next to nothing, and Bi's in Bi₂Se₃ by over half."], "caution": "Some of these results are doubtful; see the notes after them.", "structure": {"cell": {"a": 9.453, "c": 4.333}, "sites": [["Hf", "8h", 0.3349, 0.3349, 0], ["Hf", "8i", 0.3318, 0, 0], ["Al", "2a", 0, 0, 0]], "relaxed_in": "r²SCAN", "starting_structure": "a calculated one from the Alexandria database"}, "values": {"sites": {"Hf1": {"Vzz_1e21_V_per_m2": -4.6, "asymmetry": 0.47, "isotope": "177Hf", "quadrupole_coupling_size_MHz": 375, "highest_NQR_line_MHz": 78.5}, "Hf2": {"Vzz_1e21_V_per_m2": -3.33, "asymmetry": 0.85, "isotope": "177Hf", "quadrupole_coupling_size_MHz": 271, "highest_NQR_line_MHz": 53.7}, "Al": {"Vzz_1e21_V_per_m2": -0.55, "asymmetry": 0.0, "Vzz_axis": "along c", "isotope": "27Al", "quadrupole_coupling_size_MHz": 1.95, "highest_NQR_line_MHz": 0.586}}}, "ground_state": {"method": "r²SCAN", "program": "dft", "energy_above_hull_meV_per_atom": 49, "magnetic_order": "none"}, "notes_on_the_results": {"notes": ["By Löwdin's projections, Al's p orbital along the axis of Vzz holds 0.91 electrons, and the two across it 0.88 each on average. These counts move charge from anions to cations, so they compare only between sites with like neighbours, and to about 0.03 electron. In our tests an imbalance of under 0.2 electron followed the gradient poorly.", "At Hf1 and Hf2, a coarser mesh of k-points may change the gradient by up to a quarter, or by 0.04 × 10²¹ V/m² where it is small.", "Where the asymmetry is near 1, Vzz's sign and axis say little."]}, "run_times": {"this_property": ["r²SCAN single point with electric field gradients (9 atoms, 2,187 k-points): 22 s on 16 vCPUs (AMD EPYC).", "r²SCAN single point with electric field gradients (9 atoms, 1,029 k-points): 49 s on 4 vCPUs (AMD EPYC).", "r²SCAN single point (9 atoms, 648 k-points): 88 s on 4 vCPUs (Intel Xeon).", "Together these used 15 vCPU-minutes."]}}